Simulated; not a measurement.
{"series": "Wet etching by water, with 6 further water molecules: Si–NHSiH₃, with NH₂ or F on the centre", "what_changes": "the number of F groups on the centre", "about": "These values are gathered from the members' own records, and the series may have further members that aren't given here. A pair of members is compared in the methods that have both. The methods disagree on it if two put it in opposite orders, each by more than any stated margin, and it's otherwise too close to tell if one is within that margin. Signs are counted likewise. A percentage is null where the mean size is within the margin. Agreement between methods doesn't show that they're right.", "quantities": [{"quantity": "the free-energy barrier at 25 °C, in kJ/mol, as the largest rise from the separate reactants, their complex or an intermediate", "methods_and_checks": ["Each cluster is a free molecule, whose name gives the bond that breaks after a dash, or as atoms 1 and 2 of its SMILES, and one step's rate isn't a film's etch rate. The functionals' values are def2-TZVPD single points by PySCF 2.15.1, in SMD water unless another continuum is named, on B3LYP-D4's structures, which a learned potential proposed, and with B3LYP-D4's vibrations. Any CCSD(T) is Psi4 1.11's DLPNO, with MP2's correction to the basis limit and ωB97M-V's solvation. The separate reactants are the cluster alone, and the etchant with its waters, each at 1 mol/L but for water, which is pure. Every method's barrier is along the path whose top is the lowest found by ωB97M-V, though it may start from a minimum beside that path, and every method's highest free energy is on that same path, which needn't be the lowest by the other methods. These calculations missed their check against measurements. ωB97M-V's barriers are 13 kJ/mol (17%) off on average for molecules in water, and order 49 of 53 clearly different pairs rightly, but its differences are about as far off as the measured ones are large. Against films' etch rates it's 27 kJ/mol (30%) off for Si, Ge and their compounds, and 44 (54%) too low for metals' oxides. It orders only 24 of 35 clear pairs of films rightly, and wrongly makes nitride faster than silica in dilute HF, and Ge slower than Si in H₂O₂."], "members": [{"member": "Si(NH₂)₂F–NHSiH₃", "note": "Associative.", "ωB97M-V": 59.8, "PBE0-D3(BJ)": 49.7, "r²SCAN-D4": 45.0, "LC-ωPBE-D3(BJ)": 55.9, "ωB97M-V in C-PCM": 65.1}, {"member": "SiF₃–NHSiH₃", "note": "Associative. Its record lists a doubt.", "ωB97M-V": 25.8, "PBE0-D3(BJ)": 25.6, "r²SCAN-D4": 24.2, "LC-ωPBE-D3(BJ)": 26.8, "ωB97M-V in C-PCM": 31.9}], "agreement": {"margin": 4.0, "all methods": {"on_each_member's_sign": {"agree": 2, "disagree": 0}, "on_each_pair's_order": {"agree": 1, "disagree": 0}}, "PBE0-D3(BJ) against ωB97M-V": {"on_each_member's_sign": {"agree": 2, "disagree": 0}, "on_each_pair's_order": {"agree": 1, "disagree": 0}, "mean_difference": -5.15, "mean_absolute_difference_as_percent_of_the_mean_size": 12.0, "mean_absolute_difference_in_changes_between_members_as_percent_of_their_mean_size": 29.1}, "r²SCAN-D4 against ωB97M-V": {"on_each_member's_sign": {"agree": 2, "disagree": 0}, "on_each_pair's_order": {"agree": 1, "disagree": 0}, "mean_difference": -8.2, "mean_absolute_difference_as_percent_of_the_mean_size": 19.2, "mean_absolute_difference_in_changes_between_members_as_percent_of_their_mean_size": 38.8}, "LC-ωPBE-D3(BJ) against ωB97M-V": {"on_each_member's_sign": {"agree": 2, "disagree": 0}, "on_each_pair's_order": {"agree": 1, "disagree": 0}, "mean_difference": -1.45, "mean_absolute_difference_as_percent_of_the_mean_size": 5.7, "mean_absolute_difference_in_changes_between_members_as_percent_of_their_mean_size": 14.4}, "ωB97M-V in C-PCM against ωB97M-V": {"on_each_member's_sign": {"agree": 2, "disagree": 0}, "on_each_pair's_order": {"agree": 1, "disagree": 0}, "mean_difference": 5.7, "mean_absolute_difference_as_percent_of_the_mean_size": 13.3, "mean_absolute_difference_in_changes_between_members_as_percent_of_their_mean_size": 2.4}}}, {"quantity": "the path's highest free energy above the separate reactants at 25 °C, in kJ/mol", "methods_and_checks": ["Each cluster is a free molecule, whose name gives the bond that breaks after a dash, or as atoms 1 and 2 of its SMILES, and one step's rate isn't a film's etch rate. The functionals' values are def2-TZVPD single points by PySCF 2.15.1, in SMD water unless another continuum is named, on B3LYP-D4's structures, which a learned potential proposed, and with B3LYP-D4's vibrations. Any CCSD(T) is Psi4 1.11's DLPNO, with MP2's correction to the basis limit and ωB97M-V's solvation. The separate reactants are the cluster alone, and the etchant with its waters, each at 1 mol/L but for water, which is pure. Every method's barrier is along the path whose top is the lowest found by ωB97M-V, though it may start from a minimum beside that path, and every method's highest free energy is on that same path, which needn't be the lowest by the other methods. These calculations missed their check against measurements. ωB97M-V's barriers are 13 kJ/mol (17%) off on average for molecules in water, and order 49 of 53 clearly different pairs rightly, but its differences are about as far off as the measured ones are large. Against films' etch rates it's 27 kJ/mol (30%) off for Si, Ge and their compounds, and 44 (54%) too low for metals' oxides. It orders only 24 of 35 clear pairs of films rightly, and wrongly makes nitride faster than silica in dilute HF, and Ge slower than Si in H₂O₂."], "members": [{"member": "Si(NH₂)₂F–NHSiH₃", "ωB97M-V": 59.8, "PBE0-D3(BJ)": 46.0, "r²SCAN-D4": 37.6, "LC-ωPBE-D3(BJ)": 51.8, "ωB97M-V in C-PCM": 65.1}, {"member": "SiF₃–NHSiH₃", "ωB97M-V": 25.8, "PBE0-D3(BJ)": 25.6, "r²SCAN-D4": 24.2, "LC-ωPBE-D3(BJ)": 26.8, "ωB97M-V in C-PCM": 31.9}], "agreement": {"margin": 4.0, "all methods": {"on_each_member's_sign": {"agree": 2, "disagree": 0}, "on_each_pair's_order": {"agree": 1, "disagree": 0}}, "PBE0-D3(BJ) against ωB97M-V": {"on_each_member's_sign": {"agree": 2, "disagree": 0}, "on_each_pair's_order": {"agree": 1, "disagree": 0}, "mean_difference": -7.0, "mean_absolute_difference_as_percent_of_the_mean_size": 16.4, "mean_absolute_difference_in_changes_between_members_as_percent_of_their_mean_size": 40.0}, "r²SCAN-D4 against ωB97M-V": {"on_each_member's_sign": {"agree": 2, "disagree": 0}, "on_each_pair's_order": {"agree": 1, "disagree": 0}, "mean_difference": -11.9, "mean_absolute_difference_as_percent_of_the_mean_size": 27.8, "mean_absolute_difference_in_changes_between_members_as_percent_of_their_mean_size": 60.6}, "LC-ωPBE-D3(BJ) against ωB97M-V": {"on_each_member's_sign": {"agree": 2, "disagree": 0}, "on_each_pair's_order": {"agree": 1, "disagree": 0}, "mean_difference": -3.5, "mean_absolute_difference_as_percent_of_the_mean_size": 10.5, "mean_absolute_difference_in_changes_between_members_as_percent_of_their_mean_size": 26.5}, "ωB97M-V in C-PCM against ωB97M-V": {"on_each_member's_sign": {"agree": 2, "disagree": 0}, "on_each_pair's_order": {"agree": 1, "disagree": 0}, "mean_difference": 5.7, "mean_absolute_difference_as_percent_of_the_mean_size": 13.3, "mean_absolute_difference_in_changes_between_members_as_percent_of_their_mean_size": 2.4}}}, {"quantity": "the free energy of the whole reaction with the neutral reagent, between separate molecules with no explicit water at 25 °C, in kJ/mol", "methods_and_checks": ["Each cluster is a free molecule, whose name gives the bond that breaks after a dash, or as atoms 1 and 2 of its SMILES, and one step's rate isn't a film's etch rate. The functionals' values are def2-TZVPD single points by PySCF 2.15.1, in SMD water unless another continuum is named, on B3LYP-D4's structures, which a learned potential proposed, and with B3LYP-D4's vibrations. Any CCSD(T) is Psi4 1.11's DLPNO, with MP2's correction to the basis limit and ωB97M-V's solvation. The separate reactants are the cluster alone, and the etchant with its waters, each at 1 mol/L but for water, which is pure.", "Against eight measured equilibria, ωB97M-V's net reactions are 28 kJ/mol (109%) too favourable for the four in which HF replaces a borate's OH, and 6 (47%) off on average for the rest."], "members": [{"member": "Si(NH₂)₂F–NHSiH₃", "ωB97M-V": -39.7, "PBE0-D3(BJ)": -36.4, "r²SCAN-D4": -41.8, "LC-ωPBE-D3(BJ)": -35.8, "CCSD(T)": -38.2, "ωB97M-V in C-PCM": -43.9}, {"member": "SiF₃–NHSiH₃", "ωB97M-V": -30.4, "PBE0-D3(BJ)": -28.5, "r²SCAN-D4": -34.3, "LC-ωPBE-D3(BJ)": -26.5, "CCSD(T)": -30.7, "ωB97M-V in C-PCM": -35.9}], "agreement": {"margin": 4.0, "all methods": {"on_each_member's_sign": {"agree": 2, "disagree": 0}, "on_each_pair's_order": {"agree": 1, "disagree": 0}}, "PBE0-D3(BJ) against ωB97M-V": {"on_each_member's_sign": {"agree": 2, "disagree": 0}, "on_each_pair's_order": {"agree": 1, "disagree": 0}, "mean_difference": 2.6, "mean_absolute_difference_as_percent_of_the_mean_size": 7.4, "mean_absolute_difference_in_changes_between_members_as_percent_of_their_mean_size": 15.1}, "r²SCAN-D4 against ωB97M-V": {"on_each_member's_sign": {"agree": 2, "disagree": 0}, "on_each_pair's_order": {"agree": 1, "disagree": 0}, "mean_difference": -3.0, "mean_absolute_difference_as_percent_of_the_mean_size": 8.6, "mean_absolute_difference_in_changes_between_members_as_percent_of_their_mean_size": 19.4}, "LC-ωPBE-D3(BJ) against ωB97M-V": {"on_each_member's_sign": {"agree": 2, "disagree": 0}, "on_each_pair's_order": {"agree": 1, "disagree": 0}, "mean_difference": 3.9, "mean_absolute_difference_as_percent_of_the_mean_size": 11.1, "mean_absolute_difference_in_changes_between_members_as_percent_of_their_mean_size": 0.0}, "CCSD(T) against ωB97M-V": {"on_each_member's_sign": {"agree": 2, "disagree": 0}, "on_each_pair's_order": {"agree": 1, "disagree": 0}, "mean_difference": 0.6, "mean_absolute_difference_as_percent_of_the_mean_size": 2.6, "mean_absolute_difference_in_changes_between_members_as_percent_of_their_mean_size": 19.4}, "ωB97M-V in C-PCM against ωB97M-V": {"on_each_member's_sign": {"agree": 2, "disagree": 0}, "on_each_pair's_order": {"agree": 1, "disagree": 0}, "mean_difference": -4.85, "mean_absolute_difference_as_percent_of_the_mean_size": 13.8, "mean_absolute_difference_in_changes_between_members_as_percent_of_their_mean_size": 14.0}}}]}